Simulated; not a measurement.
{"material": "amorphous SiO₂/largely crystalline HfO₂ with an oxide layer of 75% Gd and 25% B", "family": "dipole layers between amorphous silica and largely crystalline hafnia", "design": {"dopant": "B", "codopant": "Gd", "share": 75}, "added_cations_1e14_per_cm2": {"B": 1.81, "Gd": 5.44}, "method": "Learned potentials made this structure. NEP89 quenched the two films, and PET-MAD relaxed them, and then, with every mass set to 25 u, melted the middle of the stack at 5000 K, held it at 3200 K for 4.5 ps, cooled it to 1400 K in 9 ps and then to 100 K, and relaxed it. r²SCAN in VASP at 420 eV (PAW, Γ point, dipole correction) then relaxed it for up to 12 steps, towards 0.12 eV/Å. Atoms tagged 0 stayed where the potentials put them, and those tagged 2 moved as one body. A threshold shift is the vacuum step of a blank, which is the same stack with a layer of HfO₂, less this stack's. The learned potential is poor for open 4f shells, so it melted Y in place of Gd, and only the DFT relaxation tells the two apart. There Gd is trivalent, with its 4f electrons held in the core, so their levels are left out of the gap. Our DFT code has no PAW file of Eu, Gd or Yb with 4f in the core, so VASP calculated these cells. The undoped ones are our DFT code's.", "check_against_measurements": "This method missed its check: for six elements, differences between mean shifts were 0.32 V off, where 0.25 was allowed and predicting no change gives 0.44. That supports a large change's direction, and not its size. The other quantities are unchecked. No measured shift was compared for B. Measured with Gd alone, in other stacks: about −0.35 V from a cap of unknown dose, though +0.11 V without the gate's silicon overlayer (Caraveo-Frescas et al., Applied Physics Letters, 2012).", "limits": "There is no silicon channel, gate metal or fixed charge, and the layer was put at the interface by hand. The potentials have no explicit long-range electrostatics. PET-MAD's energies favour large dipoles more than r²SCAN's do, so it probably exaggerates differences between layers. The slab's free faces can set its gap. The melt's height is fixed by an assumed volume for each oxide, which the added thickness mostly repeats.", "note": "This is one small glass. Its step scatters from glass to glass by 0.6 to 1.2 V, depending on the layer, so only the mean of many is a prediction. A state's shares are of its weight inside VASP's PAW spheres, and another division would give other shares.", "zero_of_the_shifts": "The blank only adds HfO₂ to HfO₂, which should shift nothing, yet its vacuum step lies 0.26 ± 0.05 V from that of the stack with no layer, for an unknown cause. So the zero of these shifts is unsure by about that much, and those from the blank were mostly more negative than the measured ones.", "threshold_shift_of_all_cells_V": {"mean": -0.361, "standard_error": 0.087, "cells": 128, "mean_from_the_stack_with_no_layer": -0.096}, "r2SCAN": {"vacuum_step_hafnia_less_silica_eV": -0.507, "slab_gap_eV": 3.837, "highest_filled_state_shares": {"O": 0.74, "Si": 0.0, "Hf": 0.01, "Gd": 0.25, "B": 0.0}, "lowest_empty_state_shares": {"O": 0.14, "Si": 0.0, "Hf": 0.86, "Gd": 0.0, "B": 0.0}, "threshold_shift_V": -0.986, "largest_force_left_eV_per_angstrom": 0.147, "dopants": {"B": {"effective_coordination_number": 3.36, "oxygen_bond_angstrom": 1.425, "share_of_its_oxygens_on_Si": 0.29, "share_of_its_oxygens_on_Hf": 0.57}, "Gd": {"effective_coordination_number": 4.64, "oxygen_bond_angstrom": 2.231, "share_of_its_oxygens_on_Si": 0.1, "share_of_its_oxygens_on_Hf": 0.71}}, "Si_O_Si_bridges": 47, "oxygens_on_one_Si": 2, "O_O_bonds": 0}, "HSE06_on_that_structure": {"slab_gap_eV": 4.889}, "structure_from_the_learned_potentials": {"cell_angstrom": [10.5, 10.5, 29.0], "elements": "O Si Si O O Si Si O O Si O O Si O O O O O Si O O O O O O O O O Si O O Si O O O Si Si O O O Si O O O Si O O Si O O Si Si Si O Si O O O O Si O O Si Si Si O Si Si O O O O Hf Hf O Hf Hf O O O Hf Hf O O O O O O O O O O Hf O O O Hf Hf Hf O O O O O O Hf O Hf O O O O O O O O O Hf Hf Hf O O O Hf O O O Hf O O Hf Hf Hf O O Hf O O Hf O O Hf O Hf Gd Gd O O O O O B O O Gd Gd O Gd O O B O O Gd", "tags": "10001011111010010011000010101010111011110000100001011100011010100010011012111211221212221212222112122111222112121122222121111112121121222211112211111111111111111111", "positions_angstrom": [[10.306, 0.061, 9.91], [2.773, 7.508, 5.996], [5.548, 6.995, 6.801], [3.584, 1.217, 7.742], [2.778, 1.474, 10.288], [3.217, 6.475, 8.507], [10.414, 5.004, 10.506], [4.694, 0.519, 14.11], [4.47, 10.025, 9.732], [4.664, 9.583, 11.315], [8.28, 2.522, 9.114], [2.497, 7.604, 7.596], [2.563, 1.066, 11.86], [8.548, 8.969, 5.839], [0.393, 4.509, 6.575], [10.438, 8.947, 12.048], [6.854, 7.806, 7.313], [10.115, 5.268, 8.938], [4.0, 1.038, 9.292], [4.621, 7.995, 11.693], [9.142, 8.653, 8.409], [6.147, 5.694, 6.039], [2.276, 0.732, 5.609], [8.913, 0.657, 7.376], [1.419, 4.392, 10.807], [10.33, 0.14, 5.231], [0.959, 0.915, 12.137], [8.212, 4.478, 7.282], [10.255, 10.467, 11.554], [4.796, 1.503, 5.459], [9.249, 4.014, 11.061], [2.027, 4.667, 6.529], [2.906, 6.475, 10.074], [8.756, 0.276, 12.047], [5.248, 2.032, 9.642], [0.05, 9.358, 8.829], [5.39, 3.636, 9.458], [3.312, 10.135, 12.023], [6.082, 10.216, 11.816], [2.031, 7.607, 12.243], [6.69, 4.342, 6.74], [7.545, 0.778, 5.115], [4.416, 7.71, 5.844], [2.776, 3.269, 6.119], [7.359, 0.552, 11.28], [5.593, 3.934, 7.882], [2.401, 5.958, 5.561], [9.656, 5.201, 7.391], [9.346, 6.672, 6.78], [7.272, 2.167, 11.519], [8.824, 0.057, 5.844], [2.912, 5.022, 10.841], [0.734, 7.787, 11.29], [0.909, 8.28, 9.738], [1.202, 10.078, 5.936], [2.55, 5.073, 8.017], [4.798, 6.534, 8.161], [10.378, 6.41, 11.295], [4.025, 4.161, 10.106], [6.364, 1.635, 5.872], [6.674, 4.272, 10.226], [6.475, 1.238, 7.454], [7.92, 3.265, 10.521], [3.366, 1.736, 6.226], [7.773, 1.135, 8.438], [0.888, 9.844, 7.527], [3.533, 7.154, 12.57], [8.456, 7.984, 7.104], [6.737, 3.186, 5.627], [3.924, 7.038, 14.123], [7.464, 0.168, 9.692], [1.851, 8.677, 5.343], [4.616, 3.386, 19.722], [4.501, 2.261, 23.459], [8.088, 10.265, 18.322], [7.893, 3.446, 19.638], [0.975, 8.227, 19.827], [2.75, 1.113, 23.883], [6.254, 9.69, 20.169], [3.519, 6.535, 16.412], [2.747, 10.179, 22.356], [6.253, 10.177, 22.354], [0.701, 1.393, 17.297], [4.5, 3.514, 21.877], [10.008, 10.072, 15.273], [6.252, 8.804, 23.824], [9.75, 8.804, 23.835], [8.011, 8.766, 21.872], [2.568, 10.011, 20.206], [2.748, 6.366, 23.884], [5.888, 5.017, 15.729], [4.5, 0.79, 22.068], [9.748, 4.924, 22.36], [8.0, 6.042, 22.064], [6.251, 1.112, 23.882], [2.814, 7.451, 20.005], [8.21, 8.88, 19.691], [4.5, 7.512, 23.456], [2.776, 2.592, 17.238], [0.992, 8.766, 21.872], [8.002, 3.516, 21.875], [9.945, 9.988, 20.263], [4.825, 7.122, 18.744], [4.795, 2.184, 17.977], [0.999, 0.793, 22.067], [2.747, 4.925, 22.362], [4.499, 6.039, 22.069], [0.936, 3.755, 19.763], [6.171, 4.598, 20.18], [6.252, 3.554, 23.83], [7.654, 2.28, 18.034], [8.002, 0.793, 22.064], [3.106, 0.871, 16.29], [6.218, 2.065, 20.114], [0.999, 3.515, 21.88], [2.746, 8.805, 23.824], [6.25, 6.364, 23.883], [8.002, 2.26, 23.458], [6.25, 4.926, 22.359], [9.387, 6.134, 18.317], [4.501, 8.764, 21.872], [1.188, 4.058, 17.843], [2.367, 2.19, 19.356], [4.316, 8.829, 19.715], [9.655, 4.763, 20.083], [6.468, 0.689, 16.342], [7.825, 4.834, 18.137], [8.002, 7.512, 23.455], [1.004, 6.573, 18.542], [9.746, 3.552, 23.834], [6.276, 0.76, 18.538], [4.725, 10.163, 15.908], [0.997, 7.513, 23.456], [2.792, 4.711, 20.221], [9.747, 6.36, 23.884], [9.75, 10.174, 22.358], [9.75, 1.109, 23.885], [0.998, 6.04, 22.068], [2.991, 6.094, 18.407], [0.928, 9.403, 18.212], [2.288, 3.625, 15.548], [0.865, 0.733, 19.239], [2.75, 3.555, 23.835], [0.999, 2.259, 23.462], [0.06, 3.934, 15.957], [3.957, 4.825, 14.781], [3.093, 8.798, 15.559], [10.077, 2.234, 19.711], [4.719, 9.921, 18.073], [9.823, 5.807, 16.438], [3.934, 4.363, 17.994], [3.925, 7.658, 15.533], [8.762, 2.774, 15.537], [9.627, 7.447, 19.995], [8.833, 0.751, 16.444], [6.676, 3.073, 16.117], [3.496, 5.478, 12.31], [1.354, 9.96, 16.135], [3.324, 2.091, 12.88], [5.304, 8.144, 15.822], [4.343, 1.792, 13.843], [4.942, 2.84, 14.488], [7.913, 7.552, 18.162], [6.196, 6.57, 17.162]]}, "structure_after_r2SCAN": {"cell_angstrom": [10.5, 10.5, 29.0], "elements": "O Si Si O O Si Si O O Si O O Si O O O O O Si O O O O O O O O O Si O O Si O O O Si Si O O O Si O O O Si O O Si O O Si Si Si O Si O O O O Si O O Si Si Si O Si Si O O O O Hf Hf O Hf Hf O O O Hf Hf O O O O O O O O O O Hf O O O Hf Hf Hf O O O O O O Hf O Hf O O O O O O O O O Hf Hf Hf O O O Hf O O O Hf O O Hf Hf Hf O O Hf O O Hf O O Hf O Hf Gd Gd O O O O O B O O Gd Gd O Gd O O B O O Gd", "tags": "10001011111010010011000010101010111011110000100001011100011010100010011012111211221212221212222112122111222112121122222121111112121121222211112211111111111111111111", "positions_angstrom": [[10.269, 0.074, 9.882], [2.773, 7.508, 5.996], [5.548, 6.995, 6.801], [3.584, 1.217, 7.742], [2.688, 1.536, 10.251], [3.217, 6.475, 8.507], [10.414, 5.023, 10.507], [4.446, 0.791, 14.171], [4.397, 10.075, 9.768], [4.578, 9.684, 11.365], [8.288, 2.52, 9.113], [2.497, 7.604, 7.596], [2.445, 1.175, 11.837], [8.548, 8.969, 5.839], [0.393, 4.509, 6.575], [10.32, 8.977, 12.006], [6.854, 7.806, 7.313], [10.115, 5.268, 8.938], [3.944, 1.084, 9.308], [4.548, 8.106, 11.774], [9.142, 8.653, 8.409], [6.147, 5.694, 6.039], [2.276, 0.732, 5.609], [8.913, 0.657, 7.376], [1.43, 4.462, 10.836], [10.33, 0.14, 5.231], [0.849, 0.971, 12.102], [8.212, 4.478, 7.282], [10.171, 10.505, 11.526], [4.796, 1.503, 5.459], [9.262, 4.016, 11.059], [2.027, 4.667, 6.529], [2.905, 6.522, 10.07], [8.682, 0.319, 12.022], [5.19, 2.08, 9.659], [0.05, 9.358, 8.829], [5.378, 3.68, 9.47], [3.228, 10.266, 12.046], [5.992, 10.332, 11.848], [1.944, 7.695, 12.205], [6.69, 4.342, 6.74], [7.545, 0.778, 5.115], [4.416, 7.71, 5.844], [2.776, 3.269, 6.119], [7.284, 0.615, 11.286], [5.593, 3.934, 7.882], [2.401, 5.958, 5.561], [9.656, 5.201, 7.391], [9.346, 6.672, 6.78], [7.237, 2.232, 11.512], [8.824, 0.057, 5.844], [2.923, 5.105, 10.895], [0.648, 7.823, 11.278], [0.889, 8.281, 9.73], [1.202, 10.078, 5.936], [2.55, 5.073, 8.017], [4.798, 6.534, 8.161], [10.317, 6.43, 11.292], [4.057, 4.256, 10.17], [6.364, 1.635, 5.872], [6.697, 4.312, 10.187], [6.475, 1.238, 7.454], [7.923, 3.293, 10.505], [3.366, 1.736, 6.226], [7.773, 1.135, 8.438], [0.888, 9.844, 7.527], [3.428, 7.292, 12.629], [8.456, 7.984, 7.104], [6.737, 3.186, 5.627], [3.631, 7.273, 14.207], [7.406, 0.199, 9.701], [1.851, 8.677, 5.343], [3.978, 3.666, 19.786], [3.93, 2.605, 23.523], [7.545, 10.609, 18.462], [7.241, 3.845, 19.746], [0.408, 8.476, 19.957], [2.178, 1.456, 23.948], [5.699, 10.029, 20.252], [3.03, 6.892, 16.512], [2.176, 10.522, 22.42], [5.682, 10.521, 22.418], [0.372, 1.573, 17.457], [3.929, 3.858, 21.942], [9.556, 10.381, 15.379], [5.681, 9.148, 23.888], [9.179, 9.147, 23.9], [7.44, 9.11, 21.937], [2.056, 10.372, 20.302], [2.177, 6.709, 23.949], [5.415, 5.32, 15.845], [3.929, 1.133, 22.133], [9.177, 5.267, 22.424], [7.429, 6.386, 22.129], [5.68, 1.456, 23.946], [2.279, 7.81, 20.092], [7.674, 9.21, 19.796], [3.929, 7.855, 23.52], [2.197, 2.816, 17.299], [0.421, 9.109, 21.937], [7.431, 3.86, 21.94], [9.416, 10.28, 20.339], [4.294, 7.466, 18.874], [4.225, 2.484, 18.061], [0.428, 1.136, 22.131], [2.176, 5.268, 22.427], [3.928, 6.383, 22.134], [0.378, 4.082, 19.802], [5.558, 4.941, 20.236], [5.68, 3.897, 23.895], [7.122, 2.622, 18.191], [7.431, 1.136, 22.128], [2.66, 1.169, 16.258], [5.617, 2.406, 20.207], [0.428, 3.858, 21.944], [2.175, 9.148, 23.888], [5.679, 6.708, 23.947], [7.431, 2.603, 23.522], [5.679, 5.269, 22.424], [8.848, 6.449, 18.434], [3.93, 9.108, 21.937], [0.491, 4.208, 17.85], [1.9, 2.559, 19.474], [3.781, 9.175, 19.799], [9.068, 5.038, 20.16], [5.993, 1.009, 16.487], [7.278, 5.186, 18.208], [7.43, 7.855, 23.52], [0.484, 6.741, 18.74], [9.175, 3.895, 23.898], [5.739, 1.099, 18.649], [4.287, 10.478, 15.983], [0.426, 7.856, 23.521], [2.236, 5.06, 20.289], [9.176, 6.704, 23.949], [9.179, 10.517, 22.422], [9.179, 1.452, 23.949], [0.426, 6.384, 22.133], [2.501, 6.436, 18.529], [0.427, 9.627, 18.354], [1.806, 3.894, 15.629], [0.432, 1.006, 19.407], [2.179, 3.898, 23.899], [0.428, 2.602, 23.526], [-0.426, 4.428, 15.872], [3.517, 5.078, 14.904], [2.69, 9.101, 15.498], [9.677, 2.487, 19.823], [4.19, 10.241, 18.144], [9.305, 6.256, 16.552], [3.324, 4.672, 18.062], [3.516, 7.97, 15.603], [8.355, 3.104, 15.659], [9.064, 7.735, 20.108], [8.43, 1.08, 16.625], [6.248, 3.382, 16.221], [3.437, 5.616, 12.37], [0.913, 10.143, 16.251], [3.11, 2.282, 12.821], [4.871, 8.468, 15.94], [4.073, 2.049, 13.866], [4.578, 3.136, 14.515], [7.41, 7.9, 18.275], [5.701, 6.874, 17.308]]}, "run_times": ["melt and quench of 2 cells with the learned potential PET-MAD, 64 runs (164 atoms): 2,567 to 9,556 s each on 4 vCPUs (AMD EPYC, Intel Xeon).", "r²SCAN relaxation in VASP, 128 runs (164 atoms): 756 to 5,720 s each on 16 vCPUs (AMD EPYC, Intel Xeon).", "HSE06 single point in VASP, 4 runs (164 atoms): 1,456 to 2,248 s each on 16 vCPUs (AMD EPYC, Intel Xeon)."]}